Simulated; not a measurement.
{"series": "Core levels after adsorption of the β-diketones on Ru(0001), with a quarter layer of O in hcp hollows (2×2)", "what_changes": "the end groups", "about": "These values are gathered from the members' own records, and the series may have further members that aren't given here. A pair of members is compared in the methods that have both. The methods disagree on it if two put it in opposite orders, each by more than any stated margin, and it's otherwise too close to tell if one is within that margin. Signs are counted likewise. A percentage is null where the mean size is within the margin. Agreement between methods doesn't show that they're right.", "quantities": [{"quantity": "O 1s binding energy from the Fermi level, in eV", "methods_and_checks": ["Plane-wave PAW DFT in VASP 6.6.1, as the difference of total energies with and without a core hole, corrected on a surface for the hole's periodic images. Each functional takes the same structure, which r²SCAN+rVV10 in our DFT code relaxed, mostly from a learned potential's proposal. Each element's binding energies are tied to one measured line, so the functionals' agreement on their size shows little, and it's their changes between members that test them. The runs have a frozen core, and on our test molecules r²SCAN's 2p shifts of Al, Si, P and S were on average 6 to 7% larger than all-electron PySCF's, by up to 0.6 eV, and some metals' were off by as large a share or more. A small shift whose initial- and final-state parts nearly cancel can be off by a larger one. A member with unlike atoms of an element gives the sort that its note names. Unless the quantity names an element, that atom can be of another element from one member to the next, as the one that binds comes first. Outside metals each face has its own zero, its vacuum level, so a change of binding energy between faces includes that of their potentials, and spectra wouldn't show it as it stands. Members can differ in their site and coverage, and their own records have the known errors."], "members": [{"member": "Hacac", "note": "1s of O in Hacac, bonded to C, and to Ru of the surface; its sort is unchecked against measurements", "r²SCAN": 531.51, "RPBE": 531.42, "PBEsol": 531.58}, {"member": "Hhfac", "note": "1s of O in Hhfac, bonded to C, and to 2 Ru of the surface; its sort is unchecked against measurements", "r²SCAN": 530.82, "RPBE": 530.87, "PBEsol": 531.09}, {"member": "Hthd", "note": "1s of O in Hthd, bonded to C, and to Ru of the surface; its sort is unchecked against measurements", "r²SCAN": 531.28, "RPBE": 531.17, "PBEsol": 531.3}], "agreement": {"margin": 0.1, "all methods": {"on_each_member's_sign": {"agree": 3, "disagree": 0}, "on_each_pair's_order": {"agree": 3, "disagree": 0}}, "RPBE against r²SCAN": {"on_each_member's_sign": {"agree": 3, "disagree": 0}, "on_each_pair's_order": {"agree": 3, "disagree": 0}, "mean_difference": -0.05, "mean_absolute_difference_as_percent_of_the_mean_size": 0.0, "mean_absolute_difference_in_changes_between_members_as_percent_of_their_mean_size": 23.2}, "PBEsol against r²SCAN": {"on_each_member's_sign": {"agree": 3, "disagree": 0}, "on_each_pair's_order": {"agree": 3, "disagree": 0}, "mean_difference": 0.12, "mean_absolute_difference_as_percent_of_the_mean_size": 0.0, "mean_absolute_difference_in_changes_between_members_as_percent_of_their_mean_size": 36.2}}}, {"quantity": "shift of the named atom's line from the free molecule's, in eV", "methods_and_checks": ["Plane-wave PAW DFT in VASP 6.6.1, as the difference of total energies with and without a core hole, corrected on a surface for the hole's periodic images. Each functional takes the same structure, which r²SCAN+rVV10 in our DFT code relaxed, mostly from a learned potential's proposal. Each element's binding energies are tied to one measured line, so the functionals' agreement on their size shows little, and it's their changes between members that test them. The runs have a frozen core, and on our test molecules r²SCAN's 2p shifts of Al, Si, P and S were on average 6 to 7% larger than all-electron PySCF's, by up to 0.6 eV, and some metals' were off by as large a share or more. A small shift whose initial- and final-state parts nearly cancel can be off by a larger one. A member with unlike atoms of an element gives the sort that its note names. Unless the quantity names an element, that atom can be of another element from one member to the next, as the one that binds comes first. Outside metals each face has its own zero, its vacuum level, so a change of binding energy between faces includes that of their potentials, and spectra wouldn't show it as it stands. Members can differ in their site and coverage, and their own records have the known errors."], "members": [{"member": "Hacac", "note": "1s of O in Hacac, bonded to C, and to Ru of the surface; counted from free Hacac's O bonded to C; its sort is unchecked against measurements", "r²SCAN": -0.49, "RPBE": -0.69, "PBEsol": -0.44}, {"member": "Hhfac", "note": "1s of O in Hhfac, bonded to C, and to 2 Ru of the surface; counted from free Hhfac's O bonded to C; its sort is unchecked against measurements", "RPBE": -2.8, "PBEsol": -2.55}, {"member": "Hthd", "note": "1s of O in Hthd, bonded to C, and to Ru of the surface; counted from free Hthd's O bonded to C; its sort is unchecked against measurements", "r²SCAN": -0.47, "RPBE": -0.65, "PBEsol": -0.48}]}, {"quantity": "C 1s binding energy from the Fermi level, in eV", "methods_and_checks": ["Plane-wave PAW DFT in VASP 6.6.1, as the difference of total energies with and without a core hole, corrected on a surface for the hole's periodic images. Each functional takes the same structure, which r²SCAN+rVV10 in our DFT code relaxed, mostly from a learned potential's proposal. Each element's binding energies are tied to one measured line, so the functionals' agreement on their size shows little, and it's their changes between members that test them. The runs have a frozen core, and on our test molecules r²SCAN's 2p shifts of Al, Si, P and S were on average 6 to 7% larger than all-electron PySCF's, by up to 0.6 eV, and some metals' were off by as large a share or more. A small shift whose initial- and final-state parts nearly cancel can be off by a larger one. A member with unlike atoms of an element gives the sort that its note names. Unless the quantity names an element, that atom can be of another element from one member to the next, as the one that binds comes first. Outside metals each face has its own zero, its vacuum level, so a change of binding energy between faces includes that of their potentials, and spectra wouldn't show it as it stands. Members can differ in their site and coverage, and their own records have the known errors."], "members": [{"member": "Hacac", "note": "1s of C in Hacac, bonded to O and 2 C; its sort is unchecked against measurements", "r²SCAN": 285.87, "RPBE": 285.7, "PBEsol": 285.86}, {"member": "Hhfac", "note": "1s of C in Hhfac, bonded to O and 2 C, and to Ru of the surface; its sort is unchecked against measurements", "r²SCAN": 285.39, "RPBE": 285.43, "PBEsol": 285.58}, {"member": "Hthd", "note": "1s of C in Hthd, bonded to O and 2 C; its sort is unchecked against measurements", "r²SCAN": 285.66, "RPBE": 285.49, "PBEsol": 285.64}], "agreement": {"margin": 0.1, "all methods": {"on_each_member's_sign": {"agree": 3, "disagree": 0}, "on_each_pair's_order": {"agree": 2, "disagree": 0, "too_close_to_tell": 1}}, "RPBE against r²SCAN": {"on_each_member's_sign": {"agree": 3, "disagree": 0}, "on_each_pair's_order": {"agree": 2, "disagree": 0, "too_close_to_tell": 1}, "mean_difference": -0.1, "mean_absolute_difference_as_percent_of_the_mean_size": 0.0, "mean_absolute_difference_in_changes_between_members_as_percent_of_their_mean_size": 43.8}, "PBEsol against r²SCAN": {"on_each_member's_sign": {"agree": 3, "disagree": 0}, "on_each_pair's_order": {"agree": 2, "disagree": 0, "too_close_to_tell": 1}, "mean_difference": 0.0533, "mean_absolute_difference_as_percent_of_the_mean_size": 0.0, "mean_absolute_difference_in_changes_between_members_as_percent_of_their_mean_size": 43.8}}}, {"quantity": "shift from the substrate's own line, of a surface atom that the species has changed, in eV", "methods_and_checks": ["Plane-wave PAW DFT in VASP 6.6.1, as the difference of total energies with and without a core hole, corrected on a surface for the hole's periodic images. Each functional takes the same structure, which r²SCAN+rVV10 in our DFT code relaxed, mostly from a learned potential's proposal. Each element's binding energies are tied to one measured line, so the functionals' agreement on their size shows little, and it's their changes between members that test them. The runs have a frozen core, and on our test molecules r²SCAN's 2p shifts of Al, Si, P and S were on average 6 to 7% larger than all-electron PySCF's, by up to 0.6 eV, and some metals' were off by as large a share or more. A small shift whose initial- and final-state parts nearly cancel can be off by a larger one. A member with unlike atoms of an element gives the sort that its note names. Unless the quantity names an element, that atom can be of another element from one member to the next, as the one that binds comes first. Outside metals each face has its own zero, its vacuum level, so a change of binding energy between faces includes that of their potentials, and spectra wouldn't show it as it stands. Members can differ in their site and coverage, and their own records have the known errors."], "members": [{"member": "Hacac", "note": "3d5/2 of surface Ru bonded to 9 Ru, and to O of the species; its sort is unchecked against measurements", "r²SCAN": -0.28, "RPBE": -0.26, "PBEsol": -0.22}, {"member": "Hhfac", "note": "3d5/2 of surface Ru bonded to O and 9 Ru, and to C of the species; its sort is unchecked against measurements", "r²SCAN": 0.05, "RPBE": 0.05, "PBEsol": 0.05}, {"member": "Hthd", "note": "3d5/2 of surface Ru bonded to O and 9 Ru, and to O of the species; its sort is unchecked against measurements", "r²SCAN": 0.1, "RPBE": 0.08, "PBEsol": 0.1}], "agreement": {"margin": 0.1, "all methods": {"on_each_member's_sign": {"agree": 1, "disagree": 0, "too_close_to_tell": 2}, "on_each_pair's_order": {"agree": 2, "disagree": 0, "too_close_to_tell": 1}}, "RPBE against r²SCAN": {"on_each_member's_sign": {"agree": 1, "disagree": 0, "too_close_to_tell": 2}, "on_each_pair's_order": {"agree": 2, "disagree": 0, "too_close_to_tell": 1}, "mean_difference": 0.0, "mean_absolute_difference_as_percent_of_the_mean_size": 9.3, "mean_absolute_difference_in_changes_between_members_as_percent_of_their_mean_size": 10.5}, "PBEsol against r²SCAN": {"on_each_member's_sign": {"agree": 1, "disagree": 0, "too_close_to_tell": 2}, "on_each_pair's_order": {"agree": 2, "disagree": 0, "too_close_to_tell": 1}, "mean_difference": 0.02, "mean_absolute_difference_as_percent_of_the_mean_size": 14.0, "mean_absolute_difference_in_changes_between_members_as_percent_of_their_mean_size": 15.8}}}]}